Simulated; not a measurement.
{"title": "A matched pair for the selective deposition of Mo: MoO₂Cl₂, with SiMe₃(NMe₂) as the inhibitor, on nitrided Si and on HfO₂", "precursor": "MoO₂Cl₂ [dichlorodioxomolybdenum]", "inhibitor": "SiMe₃(NMe₂) [(dimethylamino)trimethylsilane]", "co-reactant": "H₂ [hydrogen]", "series": ["Selective deposition: MoO₂Cl₂ [dichlorodioxomolybdenum], after SiMe₃(NMe₂) [(dimethylamino)trimethylsilane], on two surfaces. The first is each member in turn, and the second is amorphous HfO₂ with 6.7 OH per nm²"], "method": "Plane-wave PAW DFT, on periodic slabs. Learned potentials quenched any glass and proposed the poses and paths, and r²SCAN+rVV10 refined the lowest, so it gives the structures, bond lengths and charges. The other functionals' energies are single points on those structures, with hybrids only where the slab has a gap. A lower pose or path may exist, and only a few sorts of first reaction were searched. On a layer those were up to three sorts at what is left of the surface, and one attack on the inhibitor.", "known_errors": "Such calculations failed our test of whether they predict a measured selectivity. A kinetic rule, which we fixed beforehand, turned their energies into a call of growth on one surface, on the other, or with no selectivity. It was right for 22 of 50 published cases (44%), where always saying “no selectivity” is right for 25. Of the 25 selective cases it got 6 and had 3 backwards, and it called 9 of the other 25 selective. Where all the functionals agreed it was right for 19 of 38. On 24 further cases it got 11, as does that same guess. This tests the slabs, the energies and that rule together, and says nothing of any one energy's accuracy. The simpler comparisons of rates that are given here weren't tested themselves, and neither they nor the methods' agreement should be read as a forecast of whether or where a film grows. Each surface is one small, ideal patch, which is taken to stay as it is. A rate is that of the most reactive site that was found, however scarce, so a face with few such sites can seem as reactive as one with many. Steps, grain boundaries, dirt, later reactions, the precursor's decomposition in the gas and the growth of nuclei are left out, so a ratio of first steps' rates isn't a film's selectivity. This method's transition states missed our check against measurements: r²SCAN+rVV10 put 18 of 19, mostly of small molecules on silicon and metals, lower against the gas than experiments do, and was off by 0.38 eV on average (76% of their mean size, or 3.7 decades in a rate at 250 °C), and rev-vdW-DF2 by 0.30 eV (59%). A second check judged r²SCAN+rVV10's mean errors by pass marks that we fixed beforehand. Its measurements are mostly of small molecules, and its desorptions mostly of weakly bound ones, near 200 K. The 55 free-energy barriers to desorption from metals were 22% off, mostly too high, which passes, but is no better than guessing one value for all (rev-vdW-DF2 was 30% off, mostly too low, and misses). Without Au and Ag r²SCAN+rVV10's error is 32%, which would miss. The 31 on bare oxides and graphite were 18% off, which passes (rev-vdW-DF2 was 29% off, and misses). The 20 prefactors of desorption were 1.5 decades off, mostly too high, which only just passes, but is no better than guessing one value for all. The 16 free-energy barriers to a first reaction on metals were 26% off, mostly too low, which misses (rev-vdW-DF2 was 26% off, mostly too low, and misses). The 14 free-energy barriers to a layer's decomposition on metals were 51% off, mostly too high, which misses, and is no better than guessing one value for all (rev-vdW-DF2 was 50% off, and misses). The worst was four times too high, in a perfect layer that left its fragments no free site, and 3 more layers gave no value. The 10 chances that a precursor reacts at a collision were 4.2 decades off, too high in 8, which misses, and is no better than guessing one value for all (rev-vdW-DF2 was 4.0 decades off, too high in 8, and misses). About half of those references are our estimates from the dose that saturates a face, whereas the calculation is for its best site. The 12 chances that H₂ or CH₄ reacts at a collision with a metal were 1.6 decades off, too high in 12, which passes (rev-vdW-DF2 was 1.0 decades off, too high in 10, and passes). The 43 full layers' densities were 27% off, which misses. On metals the outcome was right for 42 of 43 molecules that react on heating, and 18 of 27 that leave whole, which misses. Another 5 of its slowest cases hadn't ended. No rate was checked for a precursor of Mo, Ru or Hf, on a native oxide, or for any precursor on a layer.", "definitions": "Energies are electronic ones, in eV, with no zero-point term. A binding energy, a top and a reaction energy count from the surface and the molecule apart, and are negative where they lie lower. A reaction's top is its highest saddle, or what stands in for one, and its products may lie higher still. Its barrier is that top above the whole molecule's bound state, as it's given. No barrier was searched between that state and the gas or a path's start, so the desorption barrier is taken as the binding's size. A reaction's values are those of the site where its path was followed, and its product may lie lower at another. A table of the fastest reaction's rates takes each method's own fastest at each temperature. But on a layer each reaction's way in from the gas was followed too, and gives the top where it's the harder step. A layer's loss counts from the intact layer, with any co-reactant apart. It's that of one of the better-held molecules, so a weaker one may go sooner, and the last ones later. A method that has no value for it is given r²SCAN+rVV10's in the fates. Those and the uptakes are a freshly dosed layer's, before any co-reactant. A star marks what is bound to the surface, and ·H a molecule or ligand that has taken up a hydrogen.", "rates": {"about": "Rates are by transition-state theory, from each named method's energies on r²SCAN+rVV10's structures, with a value for each temperature. The spread is the range of the methods' logarithms. rev-vdW-DF2 and optB88-vdW are close kin, so their agreement shows little. Gases are ideal, with their translation, rigid rotation, symmetry number and spin. Calculated vibrations are r²SCAN+rVV10's harmonic ones, of the whole molecule and of the surface's light atoms that it engages. A small imaginary one counts as real, and any under 50 cm⁻¹ is raised to that. Vibrations from the clean face are r²SCAN+rVV10's harmonic ones for the same sort of state without the inhibitor, so they leave out any entropy that crowding takes. Estimated vibrations come from a rule of ours, which turns a gas's rigid motions into soft vibrations and is fitted to calculated ones, so their prefactors are only typical ones. On 919 calculated states, most of them outside that fit, it misses the free energy's thermal part by 12% on average (about 13-fold in a rate at 280 °C), and by far more with bulky ligands, so it's shifted to match a like calculated state where there is one. Every site is taken to cover 0.2 nm², to match the calculated one, to ignore its neighbours and to trap each molecule that strikes it while it's empty. Desorption follows from that by detailed balance. “At once” marks a constant over kT/h, about 10¹³ s⁻¹, where this theory fails and no spread is given. A reaction's rate is how fast an unreacted site is converted for good, if that were its only reaction. A product can fall back until its by-product leaves, or until a further step uses it up, which is assumed to take a second. Only the time that a site spends unreacted is counted, unless a reaction's note says otherwise, so a rate can exceed that step's. A layer's group that leaves as a molecule counts as lost only once it's in the gas. The rate includes the wait for a molecule, so it can't exceed the collisions, and methods that all reach that limit may still differ on the barrier. Tunnelling, other conformers and a weakly bound molecule's free gliding are left out, so the spread isn't the whole error. These are single steps on an ideal face, and not rates of growth.", "celsius": [250, 400, 550], "pressures_Pa": {"precursor": 10, "inhibitor": 100, "co-reactant": 100}}, "surfaces": {"nitrided Si": {"is": "Si(100)-(2×1), with one NH₂ and one H on each dimer, and every NH₂ on the same side of the row", "slab's_band_edges_from_the_vacuum_eV": {"r²SCAN+rVV10": {"highest_filled": -4.52, "lowest_empty": -3.01}, "HSE06-D3(BJ)": {"highest_filled": -4.82, "lowest_empty": -2.86}}}, "HfO₂": {"is": "amorphous HfO₂ with 6.7 OH per nm²", "note": "This is one patch of 1.2 nm² of one glass, whose sites differ from each other and from other patches'.", "slab's_band_edges_from_the_vacuum_eV": {"r²SCAN+rVV10": {"highest_filled": -5.69, "lowest_empty": -1.4}, "HSE06-D3(BJ)": {"highest_filled": -6.39, "lowest_empty": -1.07}}}}, "precursor_on_the_clean_surfaces": {"nitrided Si": {"cell": "1.18 nm², 88 atoms before the gas, 2×2 k-points and 540 eV", "doubts": ["Some of these results are doubtful; see the notes after them."], "whole_molecule": {"held_by": "2 bonds between its Mo and the face's N and 2 hydrogen bonds between its Cl and the face's H", "shortest_distances_Å": {"its Mo to the face's N": 2.34, "its Cl to the face's H": 2.45}, "its_most_stretched_bond": "Mo–Cl, by 8%", "binding_energy_eV": {"r²SCAN+rVV10": -1.23, "rev-vdW-DF2": -1.08, "optB88-vdW": -1.22, "HSE06-D3(BJ)": -1.35, "ωB97M-V": -1.29, "spread": "0.27 eV (22%)"}, "vibrations": "calculated", "desorption": {"log10_prefactor_per_second_at_400_C": 18.7, "log10_rate_constant_per_second": {"r²SCAN+rVV10": [8.3, 10.7, 12.1], "rev-vdW-DF2": [9.7, 11.7, 13.0], "optB88-vdW": [8.4, 10.7, 12.2], "HSE06-D3(BJ)": [7.2, 9.7, 11.4], "ωB97M-V": [7.7, 10.2, 11.7], "spread": [2.5, 2.0, 1.6]}}}, "fastest_reaction_by_r²SCAN+rVV10_at_400_C": {"equation": "N–H* + MoO₂Cl₂ → N–MoO₂Cl* + HCl", "sort": "exchange of its Cl with the face's N–H", "lengths_at_its_top_Å": {"N–H, parting": 1.4, "Mo–Cl, parting": 2.38, "Mo–N, forming": 2.14}, "barrier_eV": {"r²SCAN+rVV10": 0.54, "rev-vdW-DF2": 0.48, "optB88-vdW": 0.52, "HSE06-D3(BJ)": 0.51, "spread": "0.06 eV (11%)"}, "reaction_energy_with_the_by_product_in_the_gas_eV": {"r²SCAN+rVV10": -0.01, "rev-vdW-DF2": -0.01, "optB88-vdW": -0.09, "HSE06-D3(BJ)": -0.22, "spread": "0.21 eV"}, "desorption_barrier_of_the_by_product_eV": {"r²SCAN+rVV10": 0.9, "rev-vdW-DF2": 0.85, "optB88-vdW": 0.87, "HSE06-D3(BJ)": 0.93, "spread": "0.08 eV (9%)"}, "vibrations": "calculated", "log10_prefactor_per_second_at_400_C": 12.9, "notes_on_the_results": {"doubts": ["At its path's end the HCl has given its proton to another atom, so its desorption energy includes its forming again."]}}, "log10_rate_of_the_fastest_reaction_per_site_per_second": {"r²SCAN+rVV10": [3.5, 2.6, 2.0], "rev-vdW-DF2": [2.8, 2.3, 1.6], "optB88-vdW": [3.7, 2.9, 2.2], "HSE06-D3(BJ)": [4.1, 3.7, 3.0], "spread": [1.3, 1.4, 1.4]}, "other_reactions": [{"equation": "N–H* + MoO₂Cl₂ → N–MoOCl₂(OH)*", "doubts": ["Some of these results are doubtful; see the notes after them."], "r²SCAN+rVV10": {"reaction_energy_eV": -2.01}, "notes_on_the_results": {"doubts": ["At 400 °C its product mostly falls back.", "Its path passes through a minimum at -2.37 eV in r²SCAN+rVV10, and its rate includes the wait there, with another state's vibrations standing in for that minimum's. At 400 °C its product mostly returns to that minimum, so that wait rests on the assumed further step, and would be shorter if that is quicker.", "The total spin changes on its way, and that crossing wasn't calculated.", "Its saddle is very loose, or another motion's."]}}, {"equation": "Si–H* + MoO₂Cl₂ → Si–(MoO₂Cl₂·H)*", "doubts": ["Its top is the highest structure on the lowest way through all that DFT's search calculated, and may be no true saddle."], "r²SCAN+rVV10": {"reaction_energy_eV": -1.35}, "notes_on_the_results": {"doubts": ["At 400 °C its product mostly falls back."]}}, {"equation": "MoO₂Cl₂ → MoOCl₂* + O*", "doubts": ["Its top is the highest structure on the lowest way through all that DFT's search calculated, and may be no true saddle.", "Some of these results are doubtful; see the notes after them."], "r²SCAN+rVV10": {"reaction_energy_eV": -2.43}, "notes_on_the_results": {"doubts": ["Its reaction energy is that of a lower form of the product, to which no way was calculated."]}}], "notes_on_the_results": {"doubts": ["D3's coefficients for Mo switch near these structures, by a step of about 0.11 eV for each such atom, so HSE06-D3(BJ)'s values are less sure."]}}, "HfO₂": {"cell": "1.19 nm², 105 atoms before the gas, 1×1 k-points and 540 eV", "doubts": ["Some of these results are doubtful; see the notes after them."], "whole_molecule": {"held_by": "2 bonds between its Mo and the face's O, 1 bond between its O and the face's Hf, 1 hydrogen bond between its Cl and the face's H and 1 hydrogen bond between its O and the face's H", "shortest_distances_Å": {"its Mo to the face's O": 2.07, "its O to the face's Hf": 2.21, "its Cl to the face's H": 2.14}, "its_most_stretched_bond": "Mo–Cl, by 9%", "bader_charge_of_the_bound_molecule_e": -0.22, "binding_energy_eV": {"r²SCAN+rVV10": -1.92, "rev-vdW-DF2": -1.5, "optB88-vdW": -1.7, "HSE06-D3(BJ)": -1.88, "ωB97M-V": -1.86, "spread": "0.42 eV (22%)"}, "vibrations": "calculated", "desorption": {"log10_prefactor_per_second_at_400_C": 18.1, "log10_rate_constant_per_second": {"r²SCAN+rVV10": [0.8, 4.7, 7.1], "rev-vdW-DF2": [4.8, 7.8, 9.7], "optB88-vdW": [3.0, 6.4, 8.5], "HSE06-D3(BJ)": [1.3, 5.0, 7.4], "ωB97M-V": [1.4, 5.1, 7.5], "spread": [4.0, 3.1, 2.6]}}}, "fastest_reaction_by_r²SCAN+rVV10_at_400_C": {"equation": "O–H* + MoO₂Cl₂ → O–MoO₂Cl* + HCl", "doubts": ["Some of these results are doubtful; see the notes after them."], "sort": "exchange of its Cl with the face's O–H", "lengths_at_its_top_Å": {"O–H, parting": 1.37, "H–Cl, forming": 1.44, "Mo–O, forming": 1.89}, "barrier_eV": {"r²SCAN+rVV10": 0.59, "rev-vdW-DF2": 0.48, "optB88-vdW": 0.54, "HSE06-D3(BJ)": 0.46, "ωB97M-V": 0.71, "spread": "0.25 eV (42%)"}, "reaction_energy_with_the_by_product_in_the_gas_eV": {"r²SCAN+rVV10": -1.02, "rev-vdW-DF2": -0.77, "optB88-vdW": -0.89, "HSE06-D3(BJ)": -1.1, "ωB97M-V": -1.01, "spread": "0.33 eV (32%)"}, "the_same_with_the_product_settled_to_a_lower_form_which_the_rates_do_not_use_eV": {"r²SCAN+rVV10": -1.22, "rev-vdW-DF2": -0.93, "optB88-vdW": -1.05, "HSE06-D3(BJ)": -1.31, "ωB97M-V": -1.21, "spread": "0.38 eV (31%)"}, "desorption_barrier_of_the_by_product_eV": {"r²SCAN+rVV10": 0.36, "rev-vdW-DF2": 0.33, "optB88-vdW": 0.36, "HSE06-D3(BJ)": 0.38, "ωB97M-V": 0.28, "spread": "0.10 eV (28%)"}, "vibrations": "calculated", "log10_prefactor_per_second_at_400_C": 12.4, "notes_on_the_results": {"doubts": ["An approximate top stands in for its transition state, so its rate is rough.", "Its top is a saddle that a separate search of ours found, and wasn't converged again here."]}}, "log10_rate_of_the_fastest_reaction_per_site_per_second": {"r²SCAN+rVV10": [4.2, 4.2, 4.1], "rev-vdW-DF2": [4.2, 4.2, 4.0], "optB88-vdW": [4.2, 4.2, 4.1], "HSE06-D3(BJ)": [4.2, 4.2, 4.1], "ωB97M-V": [4.2, 4.2, 4.1], "spread": [0.0, 0.0, 0.1]}, "other_reactions": [{"equation": "MoO₂Cl₂ → MoO₂Cl* + Cl*", "doubts": ["Some of these results are doubtful; see the notes after them."], "r²SCAN+rVV10": {"reaction_energy_eV": -1.87}, "notes_on_the_results": {"doubts": ["At 400 °C its product mostly falls back.", "One of its bonds parts where no saddle was located, so its saddle is that of another stage.", "Its saddle is very loose, or another motion's."]}}, {"equation": "O–H* + MoO₂Cl₂ → O–MoOCl₂(OH)*", "doubts": ["Some of these results are doubtful; see the notes after them."], "r²SCAN+rVV10": {"reaction_energy_eV": -1.96}, "notes_on_the_results": {"doubts": ["At 400 °C its product mostly falls back.", "Its reaction energy is that of a lower form of the product, to which no way was calculated."]}}], "notes_on_the_results": {"doubts": ["D3's coefficients for Mo switch near these structures, by a step of about 0.09 eV for each such atom, so HSE06-D3(BJ)'s values are less sure."]}}}, "inhibitor_on_the_clean_surfaces": {"nitrided Si": {"cell": "1.18 nm², 88 atoms before the gas, 2×2 k-points and 510 eV", "whole_molecule": {"held_by": "no bond or hydrogen bond, going by distances", "shortest_distances_Å": {"its N to the face's H": 2.54}, "binding_energy_eV": {"r²SCAN+rVV10": -0.55, "rev-vdW-DF2": -0.49, "optB88-vdW": -0.69, "HSE06-D3(BJ)": -0.61, "ωB97M-V": -0.62, "spread": "0.20 eV (36%)"}, "vibrations": "calculated", "desorption": {"log10_rate_constant_per_second": {"r²SCAN+rVV10": ["at once", "at once", "at once"], "rev-vdW-DF2": ["at once", "at once", "at once"], "optB88-vdW": [11.7, 12.9, "at once"], "HSE06-D3(BJ)": [12.4, "at once", "at once"], "ωB97M-V": [12.3, "at once", "at once"]}}}, "fastest_reaction_by_r²SCAN+rVV10_at_400_C": {"equation": "N–H* + SiMe₃(NMe₂) → N–SiMe₃* + HNMe₂", "sort": "exchange of its NMe₂ with the face's N–H", "lengths_at_its_top_Å": {"N–H, parting": 1.65, "H–N, forming": 1.08, "Si–N, forming": 2.42}, "barrier_eV": {"r²SCAN+rVV10": 1.26, "rev-vdW-DF2": 1.19, "optB88-vdW": 1.25, "HSE06-D3(BJ)": 1.31, "ωB97M-V": 1.35, "spread": "0.16 eV (13%)"}, "top_eV": {"r²SCAN+rVV10": 0.71, "rev-vdW-DF2": 0.7, "optB88-vdW": 0.57, "HSE06-D3(BJ)": 0.7, "ωB97M-V": 0.73, "spread": "0.16 eV (23%)"}, "reaction_energy_with_the_by_product_in_the_gas_eV": {"r²SCAN+rVV10": -0.34, "rev-vdW-DF2": -0.31, "optB88-vdW": -0.4, "HSE06-D3(BJ)": -0.45, "ωB97M-V": -0.4, "spread": "0.14 eV (41%)"}, "desorption_barrier_of_the_by_product_eV": {"r²SCAN+rVV10": 0.4, "rev-vdW-DF2": 0.39, "optB88-vdW": 0.51, "HSE06-D3(BJ)": 0.43, "ωB97M-V": 0.44, "spread": "0.12 eV (30%)"}, "vibrations": "calculated", "log10_prefactor_per_second_at_400_C": 10.6}, "log10_rate_of_the_fastest_reaction_per_site_per_second": {"r²SCAN+rVV10": [-9.1, -7.4, -6.3], "rev-vdW-DF2": [-9.0, -7.3, -6.2], "optB88-vdW": [-7.7, -6.3, -5.4], "HSE06-D3(BJ)": [-8.9, -7.3, -6.2], "ωB97M-V": [-9.3, -7.5, -6.4], "spread": [1.6, 1.2, 1.0]}, "other_reactions": [{"equation": "Si–H* + SiMe₃(NMe₂) → Si–SiMe₃* + HNMe₂", "doubts": ["Some of these results are doubtful; see the notes after them."], "r²SCAN+rVV10": {"top_eV": 0.79, "reaction_energy_with_the_by_product_in_the_gas_eV": 0.09}, "notes_on_the_results": {"doubts": ["A stretch of its way has no located saddle, and a higher one may lie there.", "One of its bonds parts where no saddle was located, so its saddle is that of another stage."]}}, {"equation": "Si–H* + SiMe₃(NMe₂) → Si–NMe₂* + SiHMe₃", "doubts": ["Some of these results are doubtful; see the notes after them."], "r²SCAN+rVV10": {"top_eV": 0.94, "reaction_energy_with_the_by_product_in_the_gas_eV": 0.07}, "notes_on_the_results": {"doubts": ["Its saddle is DFT's version of a proposed path's top, and wasn't joined to the reactants and the product, so a higher one may lie on the way."]}}]}, "HfO₂": {"cell": "1.19 nm², 105 atoms before the gas, 1×1 k-points and 540 eV", "whole_molecule": {"held_by": "1 bond between its N and the face's Hf", "shortest_distances_Å": {"its N to the face's Hf": 2.73}, "its_most_stretched_bond": "Si–N, by 4%", "bader_charge_of_the_bound_molecule_e": 0.02, "binding_energy_eV": {"r²SCAN+rVV10": -1.17, "rev-vdW-DF2": -0.89, "optB88-vdW": -1.18, "HSE06-D3(BJ)": -1.27, "ωB97M-V": -1.31, "spread": "0.42 eV (36%)"}, "vibrations": "calculated", "desorption": {"log10_prefactor_per_second_at_400_C": 19.1, "log10_rate_constant_per_second": {"r²SCAN+rVV10": [9.3, 11.5, 12.9], "rev-vdW-DF2": [12.1, "at once", "at once"], "optB88-vdW": [9.3, 11.5, 12.8], "HSE06-D3(BJ)": [8.4, 10.8, 12.3], "ωB97M-V": [8.0, 10.5, 12.0], "spread": [4.1, null, null]}}}, "fastest_reaction_by_r²SCAN+rVV10_at_400_C": {"equation": "O–H* + SiMe₃(NMe₂) → O–SiMe₃* + HNMe₂", "sort": "exchange of its NMe₂ with the face's O–H", "lengths_at_its_top_Å": {"O–H, parting": 1.67, "H–N, forming": 1.04, "Si–O, forming": 1.85}, "barrier_eV": {"r²SCAN+rVV10": 0.76, "rev-vdW-DF2": 0.59, "optB88-vdW": 0.73, "HSE06-D3(BJ)": 0.84, "ωB97M-V": 0.98, "spread": "0.39 eV (51%)"}, "top_eV": {"r²SCAN+rVV10": -0.41, "rev-vdW-DF2": -0.29, "optB88-vdW": -0.45, "HSE06-D3(BJ)": -0.43, "ωB97M-V": -0.33, "spread": "0.16 eV (39%)"}, "reaction_energy_with_the_by_product_in_the_gas_eV": {"r²SCAN+rVV10": -0.96, "rev-vdW-DF2": -0.85, "optB88-vdW": -0.94, "HSE06-D3(BJ)": -1.02, "ωB97M-V": -0.95, "spread": "0.17 eV (18%)"}, "desorption_barrier_of_the_by_product_eV": {"r²SCAN+rVV10": 0.95, "rev-vdW-DF2": 0.84, "optB88-vdW": 1.01, "HSE06-D3(BJ)": 0.97, "ωB97M-V": 0.93, "spread": "0.17 eV (18%)"}, "vibrations": "calculated", "log10_prefactor_per_second_at_400_C": 11.7}, "log10_rate_of_the_fastest_reaction_per_site_per_second": {"r²SCAN+rVV10": [0.4, -0.3, -0.6], "rev-vdW-DF2": [-0.8, -1.1, -1.4], "optB88-vdW": [0.7, 0.0, -0.4], "HSE06-D3(BJ)": [0.5, -0.1, -0.5], "ωB97M-V": [-0.4, -0.9, -1.1], "spread": [1.5, 1.1, 1.0]}, "other_reactions": [{"equation": "SiMe₃(NMe₂) → SiMe₃* + NMe₂*, with further changes of bonds", "doubts": ["Some of these results are doubtful; see the notes after them."], "r²SCAN+rVV10": {"top_eV": 0.26, "reaction_energy_eV": -1.41}, "notes_on_the_results": {"doubts": ["Bonds other than its own changed too, and the energies include that.", "Its reaction energy is that of a lower form of the product, to which no way was calculated."]}}]}}, "inhibitor_layers": {"nitrided Si": {"no_layer": "No layer was built, since by r²SCAN+rVV10 the whole molecule leaves within a second even at 100 °C, and no reaction that was found would leave a lasting product within an hour at 1 kPa and up to 400 °C."}, "HfO₂": {"height_Å": 3.5, "bonds_to_the_face": {"Si–O": {"for_each_molecule": 1.0, "mean_Å": 1.66}}, "share_of_the_face_hidden_from_above": 0.76, "widest_opening_from_above_Å": 3.5, "widest_opening_with_one_missing_Å": 5.1, "face's_protons_left_in_the_cell": {"O–H": 5}, "energy_of_adding_the_first_eV": {"r²SCAN+rVV10": -1.02, "rev-vdW-DF2": -0.89, "optB88-vdW": -1.01, "HSE06-D3(BJ)": -1.08, "ωB97M-V": -1.03, "spread": "0.19 eV (19%)"}, "loss_by_heat": {"equation": "C₃H₉OSi* + H* → C₃H₁₀OSi", "top_eV": {"r²SCAN+rVV10": 0.8, "rev-vdW-DF2": 0.73, "optB88-vdW": 0.74, "HSE06-D3(BJ)": 0.8, "ωB97M-V": 0.88, "spread": "0.15 eV (19%)"}, "note": "In r²SCAN+rVV10 its top is crossed far faster than this, and the rate is set by the escape of what leaves.", "reaction_energy_with_the_by_product_adsorbed_eV": {"r²SCAN+rVV10": 0.79, "rev-vdW-DF2": 0.72, "optB88-vdW": 0.72, "HSE06-D3(BJ)": 0.78, "ωB97M-V": 0.82, "spread": "0.10 eV (13%)"}, "reaction_energy_with_the_by_product_in_the_gas_eV": {"r²SCAN+rVV10": 2.28, "rev-vdW-DF2": 2.02, "optB88-vdW": 2.25, "HSE06-D3(BJ)": 2.31, "ωB97M-V": 2.36, "spread": "0.34 eV (15%)"}, "vibrations": "calculated", "log10_rate_per_molecule_per_second": {"r²SCAN+rVV10": [-2.8, 1.8, 4.7], "rev-vdW-DF2": [-0.3, 3.8, 6.3], "optB88-vdW": [2.0, 4.9], "HSE06-D3(BJ)": [-3.1, 1.6, 4.5], "ωB97M-V": [-3.6, 1.2, 4.2]}}, "loss_by_H₂": {"equation": "C₃H₉OSi* + H₂ → C₃H₁₀OSi + H*", "top_eV": {"r²SCAN+rVV10": 1.52, "rev-vdW-DF2": 1.53, "optB88-vdW": 1.58, "HSE06-D3(BJ)": 1.52, "ωB97M-V": 1.61, "spread": "0.09 eV (6%)"}, "reaction_energy_with_the_by_product_in_the_gas_eV": {"r²SCAN+rVV10": 2.01, "rev-vdW-DF2": 1.93, "optB88-vdW": 2.15, "HSE06-D3(BJ)": 1.98, "ωB97M-V": 1.98, "spread": "0.22 eV (11%)"}, "vibrations": "calculated", "log10_rate_per_molecule_per_second": {"r²SCAN+rVV10": [-12.2, -8.9, -6.7], "rev-vdW-DF2": [-12.3, -8.9, -6.8], "optB88-vdW": [-12.9, -9.3, -7.1], "HSE06-D3(BJ)": [-12.2, -8.8, -6.7], "ωB97M-V": [-13.1, -9.6, -7.3], "spread": [0.9, 0.8, 0.6]}}}}, "precursor_on_a_full_layer": {"HfO₂": {"note": "These take the layer as given, though r²SCAN+rVV10 doesn't show it to stay at 400 or 550 °C.", "cell": "1.19 nm², with 141 atoms in the slab and its layer, 1×1 k-points and a cutoff of 540 eV", "not_searched": ["The clean face's reaction O–H* + MoO₂Cl₂ → O–MoOCl₂(OH)* wasn't searched here."], "whole_molecule": {"held_by": "bonding of its Mo to the face's O and hydrogen bonding of its O to the face's H", "shortest_distances_Å": {"its O to the face's H": 1.75, "its Mo to the face's O": 2.07}, "height_of_its_Mo_above_the_undisturbed_layer's_highest_heavy_atom_Å": -3.2, "bader_charge_of_the_bound_molecule_e": -0.25, "binding_energy_eV": {"r²SCAN+rVV10": -1.19, "rev-vdW-DF2": -0.83, "optB88-vdW": -1.09, "HSE06-D3(BJ)": -1.43, "spread": "0.60 eV (50%)"}, "vibrations": "estimated", "desorption": {"log10_prefactor_per_second_at_400_C": 17.8, "log10_rate_constant_per_second": {"r²SCAN+rVV10": [6.8, 9.2, 10.8], "rev-vdW-DF2": [10.3, 12.0, 13.0], "optB88-vdW": [7.7, 10.0, 11.4], "HSE06-D3(BJ)": [4.5, 7.5, 9.4], "spread": [5.8, 4.5, 3.6]}}}, "fastest_reaction_by_r²SCAN+rVV10_at_400_C": {"equation": "O–H* + MoO₂Cl₂ → O–MoO₂Cl* + HCl", "doubts": ["Some of these results are doubtful; see the notes after them."], "sort": "exchange of its Cl with the face's O–H", "lengths_at_its_top_Å": {"O–H, parting": 2.22, "H–Cl, forming": 1.3, "Mo–O, forming": 1.89}, "barrier_eV": {"r²SCAN+rVV10": 0.88, "rev-vdW-DF2": 0.82, "optB88-vdW": 0.8, "HSE06-D3(BJ)": 0.85, "spread": "0.08 eV (9%)"}, "top_eV": {"r²SCAN+rVV10": -0.32, "rev-vdW-DF2": -0.01, "optB88-vdW": -0.29, "HSE06-D3(BJ)": -0.58, "spread": "0.57 eV (178%)"}, "reaction_energy_with_the_by_product_in_the_gas_eV": {"r²SCAN+rVV10": -0.33, "rev-vdW-DF2": -0.16, "optB88-vdW": -0.36, "HSE06-D3(BJ)": -0.64, "spread": "0.48 eV (145%)"}, "vibrations": "calculated and from the clean face and estimated", "log10_prefactor_per_second_at_400_C": 13.2, "notes_on_the_results": {"doubts": ["Its saddle wasn't followed down to the reactants and the products.", "In the learned potential its products didn't keep the equation's bonds while they lay together on the surface, so only their energy apart is given.", "Other bonds changed too, or an inhibitor was pushed up, and the energies include that."]}}, "log10_rate_of_the_fastest_reaction_per_site_per_second": {"r²SCAN+rVV10": [2.2, 1.5, 1.2], "rev-vdW-DF2": [-0.8, -0.8, -0.7], "optB88-vdW": [1.9, 1.3, 1.0], "HSE06-D3(BJ)": [4.0, 3.4, 2.7], "spread": [4.8, 4.2, 3.4]}, "other_reactions": [{"equation": "MoO₂Cl₂ → MoO₂Cl* + Cl*", "doubts": ["Some of these results are doubtful; see the notes after them."], "r²SCAN+rVV10": {"top_eV": 0.03}, "notes_on_the_results": {"doubts": ["At 400 °C its product mostly falls back.", "Other bonds changed too, or an inhibitor was pushed up, and the energies include that."]}}, {"equation": "O–[C₃H₉Si]* + MoO₂Cl₂ → O–MoOCl₂(O[C₃H₉Si])*, where the inhibitor's group is in square brackets", "doubts": ["Some of these results are doubtful; see the notes after them."], "r²SCAN+rVV10": {"top_eV": 0.26}, "notes_on_the_results": {"doubts": ["At 400 °C its product mostly falls back.", "Its saddle wasn't followed down to the reactants and the products."]}}]}}, "precursor_on_a_layer_with_one_molecule_missing": {"HfO₂": {"note": "These take the layer as given, though r²SCAN+rVV10 doesn't show it to stay at 400 or 550 °C.", "cell": "1.19 nm², with 129 atoms in the slab and its layer, 1×1 k-points and a cutoff of 540 eV", "doubts": ["Some of these results are doubtful; see the notes after them."], "not_searched": ["The clean face's reaction O–H* + MoO₂Cl₂ → O–MoOCl₂(OH)* wasn't searched here."], "whole_molecule": {"held_by": "bonding of its Mo to the face's O, bonding of its O to the face's Hf and hydrogen bonding of its Cl to the face's H", "shortest_distances_Å": {"its Mo to the face's O": 2.08, "its O to the face's Hf": 2.37}, "height_of_its_Mo_above_the_undisturbed_layer's_highest_heavy_atom_Å": -3.4, "bader_charge_of_the_bound_molecule_e": -0.22, "binding_energy_eV": {"r²SCAN+rVV10": -1.61, "rev-vdW-DF2": -1.21, "optB88-vdW": -1.47, "HSE06-D3(BJ)": -1.74, "spread": "0.53 eV (33%)"}, "vibrations": "estimated", "desorption": {"log10_prefactor_per_second_at_400_C": 18.7, "log10_rate_constant_per_second": {"r²SCAN+rVV10": [3.4, 6.8, 9.0], "rev-vdW-DF2": [7.2, 9.8, 11.4], "optB88-vdW": [4.7, 7.8, 9.8], "HSE06-D3(BJ)": [2.1, 5.8, 8.1], "spread": [5.1, 4.0, 3.3]}}}, "fastest_reaction_by_r²SCAN+rVV10_at_400_C": {"equation": "O–H* + MoO₂Cl₂ → O–MoO₂Cl* + HCl", "sort": "exchange of its Cl with the face's O–H", "lengths_at_its_top_Å": {"O–H, parting": 1.11, "H–Cl, forming": 1.7, "Mo–O, forming": 1.92}, "barrier_eV": {"r²SCAN+rVV10": 0.75, "rev-vdW-DF2": 0.68, "optB88-vdW": 0.69, "HSE06-D3(BJ)": 0.73, "spread": "0.07 eV (9%)"}, "top_eV": {"r²SCAN+rVV10": -0.85, "rev-vdW-DF2": -0.54, "optB88-vdW": -0.78, "HSE06-D3(BJ)": -1.02, "spread": "0.48 eV (56%)"}, "reaction_energy_with_the_by_product_in_the_gas_eV": {"r²SCAN+rVV10": -0.74, "rev-vdW-DF2": -0.57, "optB88-vdW": -0.72, "HSE06-D3(BJ)": -0.94, "spread": "0.37 eV (50%)"}, "desorption_barrier_of_the_by_product_eV": {"r²SCAN+rVV10": 0.41, "rev-vdW-DF2": 0.37, "optB88-vdW": 0.47, "HSE06-D3(BJ)": 0.44, "spread": "0.10 eV (24%)"}, "vibrations": "calculated and from the clean face and estimated", "log10_prefactor_per_second_at_400_C": 13.2}, "log10_rate_of_the_fastest_reaction_per_site_per_second": {"r²SCAN+rVV10": [4.2, 4.1, 3.6], "rev-vdW-DF2": [3.6, 2.5, 1.8], "optB88-vdW": [4.2, 3.9, 3.2], "HSE06-D3(BJ)": [4.2, 4.2, 4.0], "spread": [0.6, 1.7, 2.2]}, "other_reactions": [{"equation": "MoO₂Cl₂ → MoO₂Cl* + Cl*", "doubts": ["Some of these results are doubtful; see the notes after them."], "notes_on_the_results": {"doubts": ["Its top is a constrained structure, and no saddle.", "At 400 °C its product mostly falls back.", "No top was located before its product, and none is given. A constrained structure beyond that product stands in for one in its rates, which would be about the same without it.", "Other bonds changed too, or an inhibitor was pushed up, and the energies include that."]}}, {"equation": "O–[C₃H₉Si]* + MoO₂Cl₂ → O–MoOCl₂(O[C₃H₉Si])*, where the inhibitor's group is in square brackets", "r²SCAN+rVV10": {"top_eV": 0.53, "reaction_energy_eV": -1.46}}], "notes_on_the_results": {"doubts": ["D3's coefficients for Mo switch near these structures, by a step of about 0.12 eV for each such atom, so HSE06-D3(BJ)'s values are less sure."]}}}, "comparison": {"about": "These are calculated steps on ideal slabs, and no forecast of whether or where a film grows, even where the methods agree. A rule that we built on such steps called 22 of 50 published cases of selective deposition rightly (44%), where always saying “no selectivity” gets 25. What follows comes from the same states as the rates above. The precursor's uptake is how often an empty site gains it for at least a second. Where the bound molecule stays that long, every collision is assumed to count, less any that a calculated saddle before that state turns back. Otherwise it's the collisions times the chance of its likeliest reaction that leaves its central atom there. It has a range where a product can fall back or carry that atom off, or where the whole molecule, if it ignored its neighbours, would fill most sites but leaves within a second, as the further step that uses that state up takes a second or no time. Where r²SCAN+rVV10 has a by-product leave within that second, its calculated exit is the further step, and gives no range. By our own criterion the inhibitor stays where a lone molecule takes the layer's form within 100 s at 100 Pa, and then can't return to the gas within a second. A form that loses an H to a metal, or an acidic one to a bare metallic nitride's N or a metal's adsorbed O (whose hop to the metal is assumed), stays instead unless it's over 0.2 eV uphill in free energy, with that H adsorbed or gone as H₂ at 0.1 Pa, and always where we lack the H's energy. The layer is then taken to be complete, unless heat removes one of its molecules, or takes one over the top of a scission on a metal (other than a β hydrogen's), within a second, which may only thin it, and the precursor then has no rate. Nor has it where a form that wouldn't last crosses such a top, or loses one of two fragments other than H, sooner than it returns to the gas. Otherwise, where no form stays the surface is taken to be clean, though a few molecules may still break there, and where only another form does, whose layer wasn't calculated, the precursor has no rate. A layer is full by our own cut-off on what a further molecule gains, and a missing molecule's site is as it was before the inhibitor came. Further bonds, cross-links and reactions of a molecule's leftover ligands are left out, and only a few sorts of loss were searched. A form that has given off a by-product is assumed not to return, though on a hydroxylated oxide it might, by taking a neighbouring OH's proton.", "the_inhibitor's_fate": {"nitrided Si": {"r²SCAN+rVV10": ["reacts too slowly to stay", "reacts too slowly to stay", "reacts too slowly to stay"], "rev-vdW-DF2": ["reacts too slowly to stay", "reacts too slowly to stay", "reacts too slowly to stay"], "optB88-vdW": ["reacts too slowly to stay", "reacts too slowly to stay", "reacts too slowly to stay"], "HSE06-D3(BJ)": ["reacts too slowly to stay", "reacts too slowly to stay", "reacts too slowly to stay"], "ωB97M-V": ["reacts too slowly to stay", "reacts too slowly to stay", "reacts too slowly to stay"]}, "HfO₂": {"r²SCAN+rVV10": ["stays", "thins or decomposes", "thins or decomposes"], "rev-vdW-DF2": ["stays", "thins or decomposes", "thins or decomposes"], "optB88-vdW": ["stays", "thins or decomposes", "thins or decomposes"], "HSE06-D3(BJ)": ["stays", "thins or decomposes", "thins or decomposes"], "ωB97M-V": ["stays", "thins or decomposes", "thins or decomposes"]}}, "log10_of_the_precursor's_uptake_on_nitrided Si_over_that_on_HfO₂": {"without the inhibitor": {"r²SCAN+rVV10": [-0.7, -1.6, -2.1], "rev-vdW-DF2": [-1.4, -1.9, -2.4], "optB88-vdW": [-0.5, -1.2, -1.9], "HSE06-D3(BJ)": [-0.1, -0.4, -1.1], "spread": [1.3, 1.5, 1.3]}}, "at_400_C": {"the inhibitor": "By r²SCAN+rVV10, on nitrided Si the inhibitor reacts too slowly to stay, and on HfO₂ it thins or decomposes. On HfO₂ heat removes a better-held molecule of the layer in about 10^-2 s (C₃H₉OSi* + H* → C₃H₁₀OSi, +2.3 eV). What that leaves can differ from the calculated gap.", "without the inhibitor": "By r²SCAN+rVV10, on nitrided Si the precursor is taken up by reacting (N–H* + MoO₂Cl₂ → N–MoO₂Cl* + HCl), at about 10^3 s⁻¹. On HfO₂ the precursor is taken up by reacting (O–H* + MoO₂Cl₂ → O–MoO₂Cl* + HCl), at very roughly 10^4 s⁻¹. On HfO₂ the top is approximate, so the rate is rough. Its calculated uptake is at least tenfold faster on HfO₂ by r²SCAN+rVV10, rev-vdW-DF2 and optB88-vdW, but within tenfold on the two by HSE06-D3(BJ). It's over 1 s⁻¹ on both by all 4 methods."}}}